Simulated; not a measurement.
{"formula": "Ta3W", "space_group": "Fm-3m", "property": "phonon spectrum", "method": {"name": "harmonic phonons by finite displacements in r²SCAN", "program": "The DFT code for the forces and phonopy 4.13 for the interpolation, with our own scripts for the force constants and sums", "known_error": "In our tests on crystals that r²SCAN makes metals without moments, the entropy at 298 K was typically 2% from the measured one and at worst 13% too low (13 crystals), the highest optical frequency at Γ, without any longitudinal shift, typically 4% and at worst 14% (14), and the zone's boundary wasn't tested."}, "notes": ["The force constants are from frozen waves at 6 distinct wavevectors, on a superlattice that is at least 13 Å across.", "The electrons are smeared by 0.15 eV, which weakens any anomaly that comes from the Fermi surface.", "The sums over the modes are given whether or not the crystal survives to each temperature, and leave out anharmonicity, thermal expansion and the electrons' part.", "The k-points can move a metal's low modes far: in our tests a denser mesh raised one by half in one metal, and made a large imaginary one real in another.", "An instability that the Fermi surface causes between the calculated wavevectors could be missed, as could a weak one to a uniform strain.", "The Debye temperature is that of a Debye spectrum with the same mean frequency, and can lie far from the usual one, which rests on the sound waves.", "The values leave out spin–orbit coupling."], "caution": "Some of these results are doubtful; see the notes after them.", "values": {"has_imaginary_modes": false, "highest_frequency_cm-1": 183, "optical_frequencies_at_gamma_cm-1": [147, 147, 147, 154, 154, 154, 183, 183, 183], "frequencies_at_zone_boundary_cm-1": {"L": [89, 89, 98, 98, 112, 124, 136, 153, 158, 158, 166, 166], "X": [109, 109, 113, 113, 123, 123, 155, 159, 160, 168, 173, 173]}, "dispersion_cm-1": {"(ζ, 0, 0)": {"ζ = 0": [0, 0, 0, 147, 147, 147, 154, 154, 154, 183, 183, 183], "ζ = 1/4*": [24, 24, 51, 137, 137, 140, 146, 162, 162, 174, 181, 181], "ζ = 1/2": [48, 48, 102, 126, 126, 135, 138, 162, 166, 166, 174, 174], "ζ = 3/4*": [78, 78, 120, 120, 144, 147, 147, 147, 149, 163, 173, 173], "ζ = 1": [109, 109, 113, 113, 123, 123, 155, 159, 160, 168, 173, 173]}, "(ζ, ζ, 0)": {"ζ = 0": [0, 0, 0, 147, 147, 147, 154, 154, 154, 183, 183, 183], "ζ = 1/4*": [25, 36, 73, 129, 129, 136, 142, 161, 167, 170, 179, 180], "ζ = 1/2": [76, 81, 116, 116, 122, 124, 127, 132, 165, 171, 175, 176], "ζ = 3/4*": [105, 114, 115, 118, 118, 123, 133, 156, 156, 160, 168, 168], "ζ = 1": [109, 109, 113, 113, 123, 123, 155, 159, 160, 168, 173, 173]}, "(ζ, ζ, ζ)": {"ζ = 0": [0, 0, 0, 147, 147, 147, 154, 154, 154, 183, 183, 183], "ζ = 1/8*": [15, 15, 47, 137, 139, 139, 155, 155, 163, 175, 182, 182], "ζ = 1/4*": [42, 42, 84, 123, 124, 124, 154, 156, 156, 175, 178, 178], "ζ = 3/8*": [71, 71, 109, 110, 110, 117, 135, 158, 158, 170, 170, 170], "ζ = 1/2": [89, 89, 98, 98, 112, 124, 136, 153, 158, 158, 166, 166]}}, "density_of_states": {"bin_width_cm-1": 10, "percent_of_modes": [0, 0, 0, 1, 1, 1, 2, 2, 3, 4, 5, 15, 11, 9, 9, 9, 13, 13, 1]}, "mean_frequency_cm-1": 132, "mean_frequency_by_element_cm-1": {"Ta": 133, "W": 130}, "debye_temperature_of_the_mean_frequency_K": 254, "widest_gap_cm-1": 0, "zero_point_energy_meV_per_atom": 24.6, "vibrational_free_energy_meV_per_atom": {"50 K": 24, "100 K": 20, "200 K": -3, "298 K": -37, "600 K": -184, "1000 K": -440}, "vibrational_entropy_J_per_K_mol_atoms": {"50 K": 3.9, "100 K": 13.6, "200 K": 28.2, "298 K": 37.7, "600 K": 54.8, "1000 K": 67.4}, "isochoric_heat_capacity_J_per_K_mol_atoms": {"50 K": 8.9, "100 K": 18.4, "200 K": 23.0, "298 K": 24.1, "600 K": 24.7, "1000 K": 24.9}, "isochoric_specific_heat_at_298_K_J_per_g_K": 0.132, "mean_on_site_force_constant_N_per_m": {"Ta": 202, "W": 194}, "rms_displacement_along_one_axis_at_298_K_Å": null, "rms_displacement_along_one_axis_at_0_K_Å": {"Ta": 0.028, "W": 0.028}}, "structure": {"cell": {"a": 6.526}, "sites": [["Ta", "4a", 0, 0, 0], ["Ta", "8c", 0.25, 0.25, 0.25], ["W", "4b", 0.5, 0.5, 0.5]], "relaxed_in": "r²SCAN", "starting_structure": "an ordered model of a disordered alloy, made by putting other elements into a structure from the Materials Project or the Crystallography Open Database and relaxing it with the learned potential PET-OMat"}, "ground_state": {"method": "r²SCAN", "program": "dft", "energy_above_hull_meV_per_atom": 24, "magnetic_order": "none"}, "notes_on_the_results": {"notes": ["The zone's boundary is listed only where a wave doubles the cell. The softest mode there has 100% of its kinetic energy on Ta, and moves the atoms mostly across the wavevector. Ta moves furthest.", "The spectrum has no gap wider than 6 cm⁻¹.", "In the interpolation, a few waves near zero frequency give 29% of the atoms' mass-weighted mean square displacement when warm. So the displacements at 298 K are unsettled and may be far off, and those at 0 K and the sums at 50 to 200 K are less sure than the rest.", "The dispersion's lines are in the reciprocal axes of the conventional cell, and run from Γ up to the wave that doubles the primitive cell. A point with * is interpolated, which is least sure for the lowest branches, and can make a real mode imaginary. Here the interpolation may well make the lowest modes too soft.", "The remaining notes are on the crystal's structure and ground state.", "The crystal lies 24 meV per atom above another structure of this formula, one from Alexandria in space group Immm."]}, "run_times": {"this_property": ["r²SCAN single point (4 atoms, 3,456 k-points): 10 s on 4 vCPUs (AMD EPYC).", "r²SCAN single point, 11 runs: from 23 s (4 atoms, 3,456 k-points) to 2.2 min (16 atoms, 864 k-points) on 16 vCPUs (AMD EPYC), summing to 14 min.", "phonopy, phonon spectrum and thermal properties from given force constants (4 atoms): 2 s on 4 vCPUs (AMD EPYC).", "phonopy, phonon density of states from given force constants (4 atoms): 2 s on 4 vCPUs (AMD EPYC).", "phonopy, phonon dispersion from given force constants (4 atoms): 2 s on 4 vCPUs (AMD EPYC).", "Together these used 3.8 vCPU-hours."]}}